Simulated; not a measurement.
{"material": "P-3m1 Sb₂Te(0001) on I4₁/amd Sn(100)", "family": "joints between two conductors", "design": {"substrate": "Sn", "film": "Sb2Te", "fit": 1}, "method": "One abrupt interface between two stoichiometric slabs in vacuum, at 0 K, with the film strained to the substrate. Indices are on the axes of each space group's standard setting. Each crystal was relaxed beforehand in r²SCAN+rVV10 in VASP. The learned potential PET-MAD ranked its faces and endings, and with D3 chose the arrangement, and but for magnetic metals and some other magnets set the film's thinning and inner displacements and each slab's far face, which DFT holds as they are. r²SCAN+rVV10 in our DFT code (PAW, 480 eV, dipole correction) relaxed up to 6 Å on each side of the interface, and the same atoms of each slab alone, for up to three pairs of endings. The values are those of the pair with the highest work of separation less the cost of its two cuts, which is the potential's less what the bare slabs gain in DFT.", "check_against_measurements": {"summary": "The works were compared with published values for 30 pairs. The 6 pairs of solid elements, whose values rest on estimated surface energies, were 0.27 J/m² off (root mean square), but the 24 of a metal on a carbide, nitride or boride, mostly measured as liquid drops and then raised by 28% (the median by which the solid metals' calculated surface energies exceed their liquids' measured surface tensions), were 1.3 J/m² too high on average, and their differences hardly beat predicting none (1.15 against 1.26 J/m²). The work functions of 41 faces, nearly all of elements, were 0.31 eV off, and 0.11 eV too low on average. Works between other compounds, and the distance, are unchecked. About a fifth of the library was added after this comparison: most of its magnets, ordered alloys and semimetals, every crystal of over 24 atoms, and those with Pr, Nd or a noble gas.", "properties": {"work of separation": {"bar": "missed, with an error in a change of 1.18 J/m², against a bar of 0.45 and 1.44 for predicting no change", "least_change_taken_as_resolved": "1.45 J/m²"}, "contact potential": {"bar": "missed, with an error in a change of 0.41 eV, against a bar of 0.30 and 0.82 for predicting no change", "least_change_taken_as_resolved": "0.45 eV"}}}, "warnings": ["Nothing tests how far the two crystals would react in time, or whether this interface could be grown. Other faces, endings or oxygen contents can give very different values."], "caution": "Some of these results are doubtful; see the notes after them.", "substrate": {"formula": "Sn", "space_group": "I4_1/amd", "lattice_lengths_A": [5.836, 5.836, 3.185], "face": "(100)", "cells_in_the_ending": 1, "outer_planes_before_relaxing": "Sn₂, Sn₂ at 2.9 Å", "bare_work_function_eV": 4.14}, "film": {"formula": "Sb2Te", "space_group": "P-3m1", "lattice_lengths_A": [4.316, 4.316, 17.768], "face": "(0001)", "cells_in_the_ending": 1, "outer_planes_before_relaxing": "Sb, Sb at 1.5 Å", "on_the_relaxed_bare_face": "each element's outermost atom lies at a depth of 0.0 Å for Sb and 8.0 Å for Te", "note": "The lattice lengths are the unstrained crystal's, and the bare levels the strained film's.", "bare_work_function_eV": 4.34}, "fit": "7 cells of Sb₂Te(0001) on 6 of Sn(100), with [1-540] along [01-3], in 111.5 Å² and 111 atoms; the film is strained by +2.2% and −3.4% in the plane and +1.2% along its normal", "values": {"work_of_separation_J_per_m2": 0.52, "shortest_distance_across_A": 3.06, "contact_potential_eV": 0.2}, "standard_errors": {}, "definitions": {"work_of_separation_J_per_m2": "The energy to part the interface into two relaxed slabs, with the film still strained.", "shortest_distance_across_A": "The shortest distance between an atom of the substrate and one of the film.", "contact_potential_eV": "The film's work function less the substrate's, on the bare faces that join."}, "search": ["the learned potential PET-MAD, with D3's dispersion, relaxed 32 placings of 2 pairs of endings, and has a work of separation of 0.55 J/m² for this one", "Sn ends, before relaxing and in one cell of its face, in Sn₂, Sn₂ at 2.9 Å", "Sb₂Te ends, before relaxing and in one cell of its face, in Sb, Sb at 1.5 Å"], "other_endings": ["in the same DFT with Sb₂Te ending in Te, Sb at 1.7 Å, which ranks 0.08 J/m² behind: contact potential +0.30 eV and work of separation 0.43 J/m², with a bare work function of 4.44 eV for Sb₂Te and Te–Sn nearest across (its joined cell's furthest atom, of Sn, moved 0.15 Å)"], "bonding": "shortest distance across 3.06 Å (Sb–Sn, the film's atom first); contacts within 1.17 times their covalent radii and 0.7 Å of both atoms' shortest: Sb–Sn 3.6 per nm² at 3.06–3.14 Å", "structure": {"cell_A": [[9.556, 5.836, 0.0], [-9.556, 5.836, 0.0], [0.0, 0.0, 40.32]], "symbols": "Sn Sn Sn Sn Sn Sn Sn Sn Sn Sn Sn Sn Sn Sn Sn Sn Sn Sn Sn Sn Sn Sn Sn Sn Sn Sn Sn Sn Sn Sn Sn Sn Sn Sn Sn Sn Sn Sn Sn Sn Sn Sn Sn Sn Sn Sn Sn Sn Te Sb Te Sb Te Sb Sb Sb Sb Te Sb Te Sb Te Sb Sb Sb Sb Te Sb Te Sb Te Sb Sb Sb Sb Te Sb Te Sb Te Sb Sb Sb Sb Te Sb Te Sb Te Sb Sb Sb Sb Te Sb Te Sb Te Sb Sb Sb Sb Te Sb Te Sb Te Sb Sb Sb Sb", "substrate_atoms": 48, "positions_from_the_learned_potential_A": [[-3.62, 8.76, 6.86], [-6.81, 5.84, 6.9], [-5.42, 5.84, 9.61], [4.61, 2.92, 9.6], [-3.71, 8.76, 12.47], [-6.63, 5.83, 12.52], [-5.17, 5.85, 15.34], [4.39, 2.92, 15.12], [-0.44, 8.76, 6.86], [-3.62, 5.84, 6.9], [-2.24, 5.84, 9.61], [-1.76, 8.75, 9.6], [-0.53, 8.76, 12.44], [-3.45, 5.84, 12.44], [-2.06, 5.85, 15.29], [-1.92, 8.76, 15.2], [2.75, 2.92, 6.86], [9.12, 5.84, 6.9], [-8.61, 5.84, 9.61], [1.42, 2.92, 9.6], [2.6, 2.92, 12.51], [9.27, 5.84, 12.5], [-8.39, 5.84, 15.19], [1.24, 2.92, 15.34], [2.75, 8.76, 6.86], [-0.44, 5.84, 6.9], [0.95, 5.84, 9.61], [1.42, 8.75, 9.6], [2.63, 8.75, 12.44], [-0.27, 5.84, 12.47], [1.12, 5.85, 15.25], [1.21, 8.77, 15.36], [-3.62, 2.92, 6.86], [2.75, 5.84, 6.9], [4.13, 5.84, 9.61], [4.61, 8.75, 9.6], [-3.71, 2.92, 12.54], [2.95, 5.84, 12.66], [4.4, 5.81, 15.48], [4.33, 8.76, 15.24], [-0.44, 2.92, 6.86], [5.93, 5.84, 6.9], [7.32, 5.84, 9.61], [-1.76, 2.92, 9.6], [-0.56, 2.92, 12.6], [6.07, 5.84, 12.52], [7.51, 5.84, 15.2], [-1.94, 2.91, 15.39], [-2.21, 2.86, 33.46], [-4.0, 4.56, 31.78], [-1.7, 5.45, 29.81], [-2.11, 3.03, 27.87], [-3.91, 4.71, 26.17], [-1.67, 5.48, 23.56], [-2.09, 3.0, 22.02], [-3.89, 4.72, 19.8], [-1.6, 5.61, 18.3], [3.25, 9.53, 33.46], [-8.09, 5.39, 31.78], [-5.79, 6.29, 29.81], [-6.2, 3.86, 27.87], [-8.01, 5.54, 26.17], [-5.77, 6.31, 23.56], [-6.21, 3.85, 22.03], [-8.01, 5.61, 19.78], [-5.67, 6.43, 18.3], [4.62, 5.36, 33.46], [2.83, 7.06, 31.78], [5.13, 7.95, 29.81], [4.72, 5.53, 27.87], [2.91, 7.21, 26.17], [5.15, 7.98, 23.56], [4.73, 5.51, 22.02], [2.97, 7.21, 19.77], [5.24, 8.12, 18.21], [-0.84, 10.36, 33.46], [6.92, 6.23, 31.78], [-0.33, 1.28, 29.81], [-0.74, 10.53, 27.87], [7.01, 6.37, 26.17], [-0.31, 1.31, 23.56], [-0.75, 10.53, 22.02], [7.07, 6.4, 19.74], [-0.23, 1.46, 18.13], [0.52, 6.2, 33.46], [-1.27, 7.9, 31.78], [1.03, 8.79, 29.81], [0.62, 6.36, 27.87], [-1.18, 8.04, 26.17], [1.06, 8.82, 23.56], [0.63, 6.34, 22.03], [-1.2, 8.1, 19.79], [1.15, 8.93, 18.36], [1.89, 2.03, 33.46], [0.1, 3.73, 31.78], [2.4, 4.62, 29.81], [1.99, 2.19, 27.87], [0.18, 3.87, 26.17], [2.42, 4.65, 23.56], [1.99, 2.19, 22.02], [0.24, 3.88, 19.74], [2.52, 4.79, 18.14], [-3.57, 7.03, 33.46], [4.19, 2.89, 31.78], [-3.06, 9.62, 29.81], [-3.47, 7.19, 27.87], [4.28, 3.04, 26.17], [-3.04, 9.65, 23.56], [-3.48, 7.19, 22.03], [4.31, 3.11, 19.75], [-2.95, 9.78, 18.18]], "relaxed_positions_A": [[-3.62, 8.76, 6.86], [-6.81, 5.84, 6.9], [-5.42, 5.84, 9.61], [4.61, 2.92, 9.6], [-4.0, 8.76, 12.47], [-6.42, 5.84, 12.57], [-5.53, 5.88, 15.6], [4.88, 2.92, 15.34], [-0.44, 8.76, 6.86], [-3.62, 5.84, 6.9], [-2.24, 5.84, 9.61], [-1.76, 8.75, 9.6], [-0.81, 8.74, 12.54], [-3.2, 5.84, 12.57], [-2.43, 5.84, 15.53], [-1.51, 8.77, 15.43], [2.75, 2.92, 6.86], [9.12, 5.84, 6.9], [-8.61, 5.84, 9.61], [1.42, 2.92, 9.6], [2.32, 2.92, 12.65], [9.5, 5.83, 12.53], [-8.69, 5.84, 15.35], [1.65, 2.92, 15.61], [2.75, 8.76, 6.86], [-0.44, 5.84, 6.9], [0.95, 5.84, 9.61], [1.42, 8.75, 9.6], [2.39, 8.73, 12.54], [0.04, 5.83, 12.6], [0.69, 5.83, 15.51], [1.58, 8.73, 15.57], [-3.62, 2.92, 6.86], [2.75, 5.84, 6.9], [4.13, 5.84, 9.61], [4.61, 8.75, 9.6], [-4.01, 2.94, 12.56], [3.22, 5.81, 12.67], [4.02, 5.78, 15.61], [4.73, 8.73, 15.51], [-0.44, 2.92, 6.86], [5.93, 5.84, 6.9], [7.32, 5.84, 9.61], [-1.76, 2.92, 9.6], [-0.83, 2.93, 12.61], [6.34, 5.85, 12.57], [7.17, 5.85, 15.42], [-1.55, 2.91, 15.53], [-2.22, 2.85, 33.79], [-4.01, 4.55, 32.11], [-1.71, 5.44, 30.14], [-2.11, 3.01, 28.2], [-3.92, 4.7, 26.5], [-1.68, 5.47, 23.89], [-2.1, 3.0, 22.35], [-3.88, 4.74, 20.09], [-1.6, 5.61, 18.53], [3.24, 9.52, 33.79], [-8.1, 5.38, 32.11], [-5.8, 6.28, 30.14], [-6.21, 3.85, 28.2], [-8.02, 5.53, 26.5], [-5.78, 6.3, 23.89], [-6.21, 3.83, 22.35], [-8.02, 5.61, 20.07], [-5.69, 6.44, 18.61], [4.61, 5.35, 33.79], [2.82, 7.05, 32.11], [5.12, 7.94, 30.14], [4.71, 5.52, 28.2], [2.91, 7.2, 26.5], [5.14, 7.97, 23.89], [4.72, 5.5, 22.36], [2.93, 7.21, 20.03], [5.24, 8.14, 18.55], [-0.85, 10.35, 33.79], [6.91, 6.22, 32.11], [-0.34, 1.27, 30.14], [-0.75, 10.52, 28.2], [7.0, 6.36, 26.5], [-0.32, 1.3, 23.89], [-0.75, 10.51, 22.35], [7.08, 6.39, 20.01], [-0.22, 1.45, 18.4], [0.51, 6.19, 33.79], [-1.28, 7.89, 32.11], [1.02, 8.78, 30.14], [0.62, 6.35, 28.2], [-1.19, 8.03, 26.5], [1.05, 8.81, 23.89], [0.62, 6.34, 22.36], [-1.23, 8.1, 20.04], [1.14, 8.95, 18.6], [1.88, 2.02, 33.79], [0.09, 3.72, 32.11], [2.39, 4.61, 30.14], [1.98, 2.18, 28.2], [0.18, 3.86, 26.5], [2.41, 4.64, 23.89], [1.98, 2.17, 22.35], [0.22, 3.86, 20.02], [2.49, 4.79, 18.34], [-3.58, 7.02, 33.79], [4.18, 2.88, 32.11], [-3.07, 9.61, 30.14], [-3.48, 7.18, 28.2], [4.27, 3.03, 26.5], [-3.05, 9.64, 23.89], [-3.48, 7.18, 22.36], [4.28, 3.16, 20.01], [-2.98, 9.79, 18.42]], "largest_force_eV_per_A": 0.054}, "notes_on_the_results": {"warnings": ["Sb₂Te has few states at its Fermi level, which its faces, strain or doping can therefore move, and it's calculated without spin–orbit coupling."]}, "run_times": ["structure search with the learned potential PET-MAD and D3 (111 atoms): 120 s on 16 vCPUs (Intel Xeon).", "r²SCAN+rVV10 relaxation of a slab in our DFT code, 5 runs (48 to 111 atoms): 60 to 429 s each on 16 vCPUs (AMD EPYC, Intel Xeon).", "r²SCAN+rVV10 single point of a slab in our DFT code, 2 runs (111 atoms): 291 to 339 s each on 60 vCPUs (AMD EPYC).", "r²SCAN+rVV10 single point of a slab in our DFT code, 3 runs (48 to 63 atoms): 151 to 226 s each on 16 vCPUs (AMD EPYC)."]}